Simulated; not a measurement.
{"material": "amorphous SiO₂/largely crystalline HfO₂ with an oxide layer of 75% V and 25% Lu", "family": "dipole layers between amorphous silica and largely crystalline hafnia", "design": {"dopant": "Lu", "codopant": "V", "share": 75}, "added_cations_1e14_per_cm2": {"Lu": 1.81, "V": 5.44}, "method": "Learned potentials made this structure. NEP89 quenched the two films, and PET-MAD relaxed them, and then, with every mass set to 25 u, melted the middle of the stack at 5000 K, held it at 3200 K for 4.5 ps, cooled it to 1400 K in 9 ps and then to 100 K, and relaxed it. r²SCAN at 500 eV (PAW, Γ point, dipole correction) then relaxed it for up to 12 steps, towards 0.12 eV/Å. Atoms tagged 0 stayed where the potentials put them, and those tagged 2 moved as one body. The undoped stacks' and crystalline oxides' values were calculated beforehand in the DFT code, with the same PAW files. A threshold shift is the vacuum step of a blank, which is the same stack with a layer of HfO₂, less this stack's.", "check_against_measurements": "This method missed its check: for six elements, differences between mean shifts were 0.32 V off, where 0.25 was allowed and predicting no change gives 0.44. That supports a large change's direction, and not its size. The other quantities are unchecked. No measured shift was compared for Lu. No measured shift was compared for V.", "limits": "There is no silicon channel, gate metal or fixed charge, and the layer was put at the interface by hand. The potentials have no explicit long-range electrostatics. PET-MAD's energies favour large dipoles more than r²SCAN's do, so it probably exaggerates differences between layers. The slab's free faces can set its gap. The melt's height is fixed by an assumed volume for each oxide, which the added thickness mostly repeats.", "note": "This is one small glass. Its step scatters from glass to glass by 0.6 to 1.2 V, depending on the layer, so only the mean of many is a prediction. A state's shares are as the DFT code divides it among the atoms, and another division would give other shares.", "zero_of_the_shifts": "The blank only adds HfO₂ to HfO₂, which should shift nothing, yet its vacuum step lies 0.26 ± 0.05 V from that of the stack with no layer, for an unknown cause. So the zero of these shifts is unsure by about that much, and those from the blank were mostly more negative than the measured ones. This layer's mean shift is negative from the blank and positive from the stack with no layer, so the calculation doesn't show which way it moves a threshold.", "threshold_shift_of_all_cells_V": {"mean": -0.112, "standard_error": 0.066, "cells": 127, "mean_from_the_stack_with_no_layer": 0.15}, "r2SCAN": {"vacuum_step_hafnia_less_silica_eV": -1.518, "slab_gap_eV": 2.048, "highest_filled_state_shares": {"O": 0.92, "Si": 0.03, "Hf": 0.01, "V": 0.01, "Lu": 0.03}, "lowest_empty_state_shares": {"O": 0.25, "Si": 0.0, "Hf": 0.04, "V": 0.72, "Lu": 0.0}, "threshold_shift_V": 0.77, "largest_force_left_eV_per_angstrom": 0.104, "dopants": {"Lu": {"effective_coordination_number": 5.96, "oxygen_bond_angstrom": 2.257, "share_of_its_oxygens_on_Si": 0.08, "share_of_its_oxygens_on_Hf": 0.67}, "V": {"effective_coordination_number": 3.92, "oxygen_bond_angstrom": 1.732, "share_of_its_oxygens_on_Si": 0.08, "share_of_its_oxygens_on_Hf": 0.67}}, "Si_O_Si_bridges": 46, "oxygens_on_one_Si": 4, "O_O_bonds": 0}, "structure_from_the_learned_potentials": {"cell_angstrom": [10.5, 10.5, 30.0], "elements": "O Si Si O Si Si O O O O O O O O Si Si O Si O O Si O Si O O O O O O O O O Si Si Si Si O Si O O O O O O O O O Si Si Si O O Si O Si Si Si O O Si O Si O O O O O O O O Si O O O O Hf O Hf Hf O O Hf O O Hf O O O O O O O O O Hf O O O O Hf Hf O Hf Hf Hf O O Hf O Hf O O Hf Hf Hf O Hf O Hf Hf O Hf O O O O O O O O O O O O Hf O O Hf O O Hf Hf O O V O Lu O O O O O Lu V V O O O V O V O O O O O O V O O", "tags": "00111101010010011110101010000111100000111001111110000100010111100000100121211221211121122222111212121221122221222221121211111112212111122221121211111111111111111111111111", "positions_angstrom": [[3.792, 8.636, 7.831], [7.759, 6.128, 6.098], [9.848, 1.079, 9.584], [5.541, 9.379, 12.451], [0.029, 8.742, 9.119], [2.015, 9.755, 11.318], [2.529, 9.743, 5.902], [4.045, 5.247, 10.033], [0.84, 8.974, 7.705], [9.713, 7.34, 9.187], [9.82, 1.981, 8.233], [0.315, 0.647, 6.213], [1.052, 8.862, 10.364], [5.934, 2.507, 5.807], [5.158, 8.145, 8.572], [6.018, 0.448, 12.134], [8.141, 3.663, 12.021], [3.152, 1.256, 9.216], [2.684, 2.731, 9.804], [5.305, 6.587, 8.19], [1.544, 2.56, 10.965], [7.894, 6.068, 7.709], [4.895, 5.4, 11.409], [7.062, 10.428, 5.762], [6.544, 3.066, 9.866], [6.581, 5.103, 5.65], [7.075, 1.338, 7.96], [5.059, 8.904, 5.524], [7.426, 7.683, 5.689], [5.022, 8.355, 10.141], [3.033, 8.695, 11.99], [6.241, 0.58, 10.505], [7.44, 4.187, 10.642], [0.003, 4.905, 6.237], [1.467, 10.311, 6.986], [2.9, 5.617, 6.031], [6.392, 8.9, 7.829], [5.436, 4.038, 6.115], [4.507, 4.144, 12.323], [4.673, 6.784, 12.207], [8.894, 1.641, 10.761], [0.161, 3.307, 6.083], [8.515, 2.015, 5.911], [6.461, 5.393, 11.04], [1.21, 10.428, 12.594], [0.788, 1.202, 10.374], [0.243, 3.477, 11.288], [9.422, 2.684, 11.917], [6.12, 1.601, 9.247], [7.073, 1.446, 6.341], [10.377, 5.223, 7.836], [4.625, 1.343, 8.539], [3.629, 8.592, 6.195], [8.664, 4.85, 9.816], [6.535, 8.962, 6.19], [9.963, 1.967, 6.613], [4.356, 5.309, 8.454], [2.38, 2.519, 12.349], [9.2, 5.596, 5.516], [3.9, 2.746, 12.849], [3.077, 0.183, 10.448], [4.568, 8.323, 11.701], [9.53, 10.033, 9.248], [1.372, 5.433, 5.563], [4.016, 4.548, 5.444], [2.956, 5.472, 7.656], [5.168, 4.098, 7.73], [2.117, 0.875, 8.06], [9.868, 2.088, 13.373], [3.246, 7.139, 5.623], [9.157, 5.873, 8.688], [7.225, 0.643, 13.13], [4.303, 7.365, 24.556], [2.444, 3.177, 18.848], [0.806, 10.179, 24.511], [6.178, 10.442, 20.437], [4.409, 9.036, 20.864], [0.805, 3.559, 23.021], [4.306, 8.811, 23.034], [3.161, 5.514, 15.781], [6.057, 4.974, 22.54], [2.456, 4.858, 20.26], [7.844, 9.152, 20.72], [7.723, 1.277, 20.606], [4.304, 3.558, 23.024], [10.082, 9.077, 18.724], [9.475, 6.78, 19.538], [6.057, 10.224, 22.55], [0.804, 4.924, 24.496], [7.803, 10.178, 24.511], [7.807, 4.926, 24.496], [2.555, 4.973, 22.54], [7.858, 4.213, 20.729], [1.129, 6.454, 20.678], [2.644, 10.422, 20.313], [7.802, 2.121, 24.552], [6.278, 6.61, 19.349], [7.802, 7.365, 24.555], [8.486, 4.764, 14.707], [6.054, 6.221, 24.126], [9.807, 4.913, 20.305], [4.303, 2.119, 24.554], [0.805, 8.812, 23.037], [9.915, 10.313, 16.993], [4.906, 10.114, 17.377], [2.556, 2.444, 22.739], [9.555, 7.698, 22.745], [7.805, 8.812, 23.035], [9.554, 10.224, 22.555], [5.93, 4.992, 20.448], [6.054, 7.698, 22.744], [2.554, 10.225, 22.552], [9.554, 6.219, 24.126], [9.553, 0.977, 24.136], [2.554, 6.22, 24.126], [0.392, 8.9, 20.999], [7.699, 2.449, 18.766], [0.805, 2.121, 24.551], [9.485, 0.031, 20.337], [6.054, 0.973, 24.133], [4.165, 6.182, 20.763], [9.146, 2.972, 15.378], [4.03, 8.14, 17.256], [9.577, 3.269, 18.988], [0.859, 3.803, 21.015], [5.782, 4.954, 15.339], [4.334, 1.078, 20.645], [9.554, 2.446, 22.741], [4.309, 10.177, 24.508], [5.991, 3.605, 18.997], [4.306, 4.924, 24.497], [4.206, 3.705, 20.771], [7.757, 6.293, 16.951], [5.94, 1.09, 18.522], [4.462, 7.595, 19.424], [9.556, 4.973, 22.539], [6.053, 2.445, 22.74], [7.803, 3.56, 23.022], [2.555, 7.699, 22.744], [7.882, 2.866, 16.824], [4.298, 2.395, 19.063], [2.555, 0.975, 24.134], [9.131, 0.888, 15.403], [0.805, 7.365, 24.555], [7.366, 5.919, 15.38], [0.802, 10.164, 15.345], [7.964, 7.9, 18.465], [8.794, 0.696, 18.471], [8.393, 9.088, 16.64], [1.361, 7.297, 16.976], [5.651, 10.271, 15.668], [4.794, 1.487, 12.469], [7.409, 9.653, 14.691], [0.003, 0.143, 13.92], [0.673, 3.195, 18.026], [5.96, 9.077, 18.772], [0.629, 1.52, 17.737], [3.351, 0.508, 18.372], [0.644, 7.818, 19.738], [4.358, 3.261, 17.009], [2.871, 6.787, 17.004], [9.442, 9.468, 13.594], [0.875, 0.763, 20.383], [7.218, 7.354, 14.559], [2.309, 8.505, 19.399], [0.247, 3.635, 16.392], [0.811, 4.908, 18.785], [4.307, 4.159, 15.649], [3.23, 6.008, 18.504], [3.823, 2.976, 14.466]]}, "structure_after_r2SCAN": {"cell_angstrom": [10.5, 10.5, 30.0], "elements": "O Si Si O Si Si O O O O O O O O Si Si O Si O O Si O Si O O O O O O O O O Si Si Si Si O Si O O O O O O O O O Si Si Si O O Si O Si Si Si O O Si O Si O O O O O O O O Si O O O O Hf O Hf Hf O O Hf O O Hf O O O O O O O O O Hf O O O O Hf Hf O Hf Hf Hf O O Hf O Hf O O Hf Hf Hf O Hf O Hf Hf O Hf O O O O O O O O O O O O Hf O O Hf O O Hf Hf O O V O Lu O O O O O Lu V V O O O V O V O O O O O O V O O", "tags": "00111101010010011110101010000111100000111001111110000100010111100000100121211221211121122222111212121221122221222221121211111112212111122221121211111111111111111111111111", "positions_angstrom": [[3.792, 8.636, 7.831], [7.759, 6.128, 6.098], [9.837, 1.052, 9.556], [5.589, 9.32, 12.428], [0.034, 8.725, 9.111], [2.044, 9.714, 11.284], [2.529, 9.743, 5.902], [4.043, 5.23, 10.031], [0.84, 8.974, 7.705], [9.711, 7.331, 9.195], [9.82, 1.981, 8.233], [0.315, 0.647, 6.213], [1.07, 8.824, 10.346], [5.934, 2.507, 5.807], [5.158, 8.145, 8.572], [6.05, 0.392, 12.064], [8.135, 3.621, 11.995], [3.155, 1.246, 9.205], [2.671, 2.717, 9.78], [5.305, 6.587, 8.19], [1.519, 2.533, 10.923], [7.894, 6.068, 7.709], [4.888, 5.359, 11.408], [7.062, 10.428, 5.762], [6.515, 3.037, 9.882], [6.581, 5.103, 5.65], [7.075, 1.338, 7.96], [5.059, 8.904, 5.524], [7.426, 7.683, 5.689], [5.026, 8.322, 10.142], [3.062, 8.673, 11.984], [6.275, 0.499, 10.44], [7.43, 4.163, 10.629], [0.003, 4.905, 6.237], [1.467, 10.311, 6.986], [2.9, 5.617, 6.031], [6.392, 8.9, 7.829], [5.436, 4.038, 6.115], [4.48, 4.096, 12.313], [4.662, 6.737, 12.215], [8.864, 1.622, 10.701], [0.161, 3.307, 6.083], [8.515, 2.015, 5.911], [6.453, 5.361, 11.05], [1.249, 10.412, 12.533], [0.769, 1.176, 10.347], [0.226, 3.458, 11.242], [9.411, 2.646, 11.853], [6.121, 1.577, 9.239], [7.073, 1.446, 6.341], [10.377, 5.223, 7.836], [4.625, 1.343, 8.539], [3.629, 8.592, 6.195], [8.647, 4.833, 9.797], [6.535, 8.962, 6.19], [9.963, 1.967, 6.613], [4.356, 5.309, 8.454], [2.365, 2.458, 12.295], [9.2, 5.596, 5.516], [3.895, 2.659, 12.758], [3.083, 0.151, 10.412], [4.587, 8.271, 11.697], [9.526, 10.006, 9.233], [1.372, 5.433, 5.563], [4.016, 4.548, 5.444], [2.956, 5.472, 7.656], [5.168, 4.098, 7.73], [2.117, 0.875, 8.06], [9.872, 1.978, 13.264], [3.246, 7.139, 5.623], [9.157, 5.873, 8.688], [7.269, 0.588, 13.042], [4.322, 7.044, 24.312], [2.468, 2.88, 18.633], [0.825, 9.858, 24.267], [6.196, 10.158, 20.204], [4.422, 8.729, 20.619], [0.824, 3.239, 22.777], [4.325, 8.49, 22.79], [3.146, 5.328, 15.547], [6.077, 4.654, 22.296], [2.478, 4.568, 20.029], [7.866, 8.849, 20.476], [7.74, 0.98, 20.403], [4.324, 3.238, 22.779], [10.088, 8.804, 18.506], [9.516, 6.481, 19.264], [6.076, 9.903, 22.306], [0.824, 4.604, 24.252], [7.822, 9.858, 24.267], [7.826, 4.605, 24.252], [2.575, 4.652, 22.296], [7.885, 3.912, 20.479], [1.14, 6.168, 20.45], [2.671, 10.126, 20.077], [7.822, 1.8, 24.308], [6.315, 6.338, 19.141], [7.822, 7.045, 24.311], [8.56, 4.612, 14.565], [6.073, 5.9, 23.882], [9.838, 4.619, 20.064], [4.322, 1.798, 24.31], [0.824, 8.492, 22.792], [9.944, 10.039, 16.805], [4.936, 9.847, 17.145], [2.575, 2.124, 22.495], [9.574, 7.377, 22.501], [7.824, 8.491, 22.791], [9.573, 9.904, 22.311], [5.956, 4.706, 20.213], [6.073, 7.377, 22.499], [2.574, 9.905, 22.308], [9.573, 5.899, 23.882], [9.572, 0.657, 23.891], [2.574, 5.9, 23.882], [0.387, 8.582, 20.761], [7.726, 2.176, 18.559], [0.824, 1.8, 24.307], [9.505, -0.256, 20.12], [6.074, 0.653, 23.889], [4.181, 5.887, 20.507], [9.155, 2.779, 15.206], [4.037, 7.892, 17.03], [9.62, 2.98, 18.764], [0.881, 3.503, 20.774], [5.803, 4.768, 15.104], [4.36, 0.786, 20.434], [9.573, 2.125, 22.497], [4.328, 9.856, 24.264], [6.014, 3.319, 18.785], [4.325, 4.604, 24.253], [4.229, 3.407, 20.544], [7.712, 6.088, 16.738], [5.971, 0.818, 18.304], [4.499, 7.301, 19.171], [9.575, 4.652, 22.295], [6.072, 2.125, 22.496], [7.823, 3.239, 22.778], [2.575, 7.378, 22.5], [7.88, 2.624, 16.63], [4.324, 2.113, 18.85], [2.574, 0.655, 23.89], [9.192, 0.678, 15.229], [0.824, 7.044, 24.311], [7.379, 5.724, 15.156], [0.787, 9.859, 15.171], [7.984, 7.657, 18.248], [8.813, 0.435, 18.255], [8.408, 8.847, 16.406], [1.32, 7.064, 16.81], [5.69, 10.048, 15.452], [4.82, 1.442, 12.329], [7.443, 9.437, 14.475], [-0.018, -0.019, 13.801], [0.717, 2.899, 17.814], [5.984, 8.801, 18.536], [0.669, 1.225, 17.538], [3.386, 0.228, 18.156], [0.656, 7.518, 19.493], [4.383, 3.157, 16.872], [2.84, 6.569, 16.794], [9.458, 9.319, 13.337], [0.894, 0.452, 20.172], [7.246, 7.155, 14.317], [2.302, 8.227, 19.156], [0.289, 3.364, 16.191], [0.852, 4.625, 18.564], [4.321, 4.003, 15.485], [3.23, 5.746, 18.261], [3.83, 2.756, 14.383]]}, "run_times": ["melt and quench of 2 cells with the learned potential PET-MAD, 64 runs (170 atoms): 2,165 to 5,495 s each on 4 vCPUs (AMD EPYC, Intel Xeon).", "r²SCAN relaxation, 128 runs (170 atoms): 115 to 897 s each on 16 vCPUs (AMD EPYC, Intel Xeon).", "HSE06 single point, 4 runs (170 atoms): 672 to 1,406 s each on 16 vCPUs (AMD EPYC, Intel Xeon)."]}